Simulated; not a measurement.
{"formula": "KNaLaCl5", "space_group": "C2/c", "property": "spin–orbit splittings at the band edges", "method": {"name": "r²SCAN with spin–orbit coupling", "program": "dft", "known_error": "In our tests on 11 semiconductors with no atom heavier than tellurium, r²SCAN's split-off energies were typically 5% under the measured ones (in Carrier and Wei, arXiv:cond-mat/0403409), while its gaps are usually too narrow, and its spin splittings have had only one test against measurement (Sakano et al., arXiv:1205.3005)."}, "notes": ["The bands, and so the gap, were made self-consistent with spin–orbit coupling, with no atom moved.", "The crystal has an inversion, which with time reversal keeps every level twofold, so no band's spins are split.", "Coordinates of k are in the reciprocal axes of the conventional cell.", "The remaining notes are on the crystal's structure and ground state.", "The gap of a halide in r²SCAN+rVV10 is typically 25 to 35% too narrow, by our tests."], "structure": {"cell": {"a": 8.57, "b": 12.734, "c": 9.798, "beta": 106.9}, "sites": [["K", "4e", 0, 0.3686, 0.25], ["Na", "4e", 0, 0.678, 0.25], ["La", "4a", 0, 0, 0], ["Cl", "4e", 0, 0.11, 0.25], ["Cl", "8f", 0.1398, 0.1836, 0.6283], ["Cl", "8f", 0.179, 0.4368, 0.9659]], "relaxed_in": "r²SCAN+rVV10", "starting_structure": "a calculated one from the Alexandria database"}, "values": {"r²SCAN_gap_without_the_coupling_eV": 5.03, "r²SCAN_gap_with_the_coupling_eV": 4.95, "valence_top_at": "Γ", "conduction_bottom_at": "near k = (0.58, 0.08, 0)", "valence_spin_splitting_meV": 0, "valence_spin_splitting_coefficient_α_eV_Å": 0, "conduction_spin_splitting_meV": 0, "conduction_spin_splitting_coefficient_α_eV_Å": 0}, "ground_state": {"method": "r²SCAN+rVV10", "program": "dft", "energy_above_hull_meV_per_atom": 125, "magnetic_order": "none"}, "notes_on_the_results": {"notes": ["Without the coupling, neither edge is a threefold level that lies clear of the other bands, so no split-off energy is given."]}, "run_times": {"this_property": ["r²SCAN single point (16 atoms, 3×3×3 k-mesh): 13 s on 4 vCPUs (Intel Xeon).", "r²SCAN single point (16 atoms, 84 k-points): 9 s on 16 vCPUs (Intel Xeon).", "r²SCAN single point with band energies, 2 runs (16 atoms, 3×3×3 k-mesh): 15 s (bands at 56 k-points) and 15 s (bands at 28 k-points) on 16 vCPUs (Intel Xeon).", "r²SCAN+SOC single point with band energies (16 atoms, 3×3×3 k-mesh, with a search for the band edges over many further k-points): 23 s on 16 vCPUs (Intel Xeon).", "Together these used 17 vCPU-minutes."]}}